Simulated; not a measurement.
{"material": "amorphous Ge₄₅Te₃₉Se₁₆", "family": "selector and phase-change alloys", "design": {"base": "Ge", "second": "Se", "second_percent": 16, "third": "Te", "third_percent": 39, "fourth": null, "fourth_percent": 0}, "nominal_atomic_percent": {"Ge": 45.0, "Se": 16.0, "Te": 39.0}, "method": "One cell of this glass, which learned potentials quenched from the melt and DFT then relaxed. One cell's values scatter about the glass's. The melts were cooled under a load, which was chosen to bring six trial glasses near their measured densities. So fast a quench leaves more disorder than a real glass has, and the composition may really crystallise or unmix. VASP then calculated the cells in r²SCAN+rVV10 at one k-point, without spin. A cell counts as relaxed if no force is over 0.15 eV/Å. A learned potential proposes how the ions follow a strain or a field, and directions in which it slides are pinned. That can leave one cell's modulus a fifth too high. The moduli are Voigt's averages, an upper bound. Neighbours are counted within 0.4 Å of the sum of their covalent radii but not across four-membered rings, and their means are over the atoms. The mean bond length averages each kind of bond's median. The formation energy is from the elements' crystals and molecules, whose runs had their own cutoff and k-meshes, with no correction. The electrons' responses are plain r²SCAN's. The spectrum is of independent electrons on a finer mesh, with the empty bands raised by HSE06's shift. Tauc's line is fitted where α is 100,000 to 400,000 per cm. The index is at 1550 nm, from that spectrum alone. The index leaves out the defects' absorption, below the Tauc gap or under 0.25 eV in r²SCAN. A nearly gapless cell's index can be a fifth from the others'.", "check_against_measurements": {"summary": "Against measurements on chalcogenide films and glasses, this method's mean error, and its root-mean-square error in a change, were: density 3% low and 4% (32 cases, and 1 with no value); Young's modulus 14% low and 20% (32 cases); index 7% high and 11% (18 cases); dielectric constant κ 4% high and 24% (8 cases, and 2 with no value); Tauc gap 22% low and 29% (27 cases). Over amorphous materials of all sorts, they were 1% high and 2% for 50 bond lengths, and 1% high and 13% for 53 coordination numbers. Between like materials the Tauc gap did no better than predicting no change. There were too few cases to judge dielectric constant κ. No formation energy or thermal conductivity was compared.", "properties": {"density": {"bar": "met", "least_change_taken_as_resolved": "10%"}, "Young's modulus": {"bar": "missed, with an error in a change of 20%, against a bar of 13% and 44% for predicting no change", "least_change_taken_as_resolved": "22%"}, "refractive index": {"bar": "missed, with an error in a change of 11%, against a bar of 3.5% and 22% for predicting no change", "least_change_taken_as_resolved": "13%"}, "mean bond length": {"bar": "missed, with an error in a change of 2.7% among films, against a bar of 2% and 22% for predicting no change", "least_change_taken_as_resolved": "4%"}, "mean coordination number": {"bar": "missed, with an error in a change of 13% (15% among films), against a bar of 10% and 69% for predicting no change", "least_change_taken_as_resolved": "17%"}}, "failed": {"Tauc gap, between like materials": "an error in a change of 29%, against a bar of 9% and 24% for predicting no change"}}, "atoms_in_the_cell": {"Ge": 45, "Se": 16, "Te": 39}, "density_g_per_cm3": 5.231, "youngs_modulus_gpa": 25.621, "mean_coordination": 2.9, "mean_bond_length_angstrom": 2.625, "formation_energy_ev_per_atom": 0.002, "bulk_modulus_gpa": 19.189, "shear_modulus_gpa": 10.028, "failures": [], "structure_from_the_learned_potential": {"cubic_cell_side_angstrom": 14.435, "positions_angstrom": {"Ge": [[3.173, 1.211, 3.882], [12.87, 10.608, 13.318], [13.546, 1.691, 4.953], [14.225, 13.548, 7.136], [10.366, 2.967, 11.508], [10.203, 6.366, 12.874], [4.833, 11.123, 5.497], [6.766, 7.167, 4.459], [6.862, 9.92, 9.599], [4.79, 6.182, 1.295], [14.182, 2.75, 2.693], [9.806, 13.822, 7.282], [0.857, 10.077, 5.858], [2.006, 13.337, 4.369], [11.286, 10.203, 1.774], [9.091, 8.609, 7.598], [8.936, 0.766, 10.827], [9.154, 9.934, 0.432], [2.281, 5.88, 4.821], [12.58, 5.921, 4.007], [6.193, 11.915, 0.218], [6.511, 0.432, 4.733], [8.308, 5.497, 3.383], [13.183, 11.905, 9.977], [10.165, 7.174, 10.489], [3.51, 9.143, 8.82], [6.356, 1.899, 8.924], [2.168, 6.37, 1.232], [12.858, 0.597, 10.174], [5.251, 0.48, 12.151], [3.645, 3.374, 10.073], [4.12, 4.144, 12.488], [6.782, 3.249, 0.182], [5.503, 9.497, 7.333], [3.878, 10.606, 12.522], [5.185, 14.113, 8.55], [8.697, 1.554, 4.286], [12.954, 4.945, 10.301], [10.576, 7.448, 4.395], [12.67, 14.435, 14.246], [9.035, 13.675, 1.565], [1.068, 4.414, 6.527], [1.825, 7.385, 11.785], [14.065, 7.744, 10.351], [5.725, 11.761, 2.784]], "Se": [[7.942, 13.458, 13.892], [3.367, 1.043, 10.52], [9.067, 10.642, 8.767], [4.842, 1.808, 5.63], [0.392, 13.661, 10.1], [10.485, 4.781, 9.769], [14.024, 13.531, 4.515], [5.207, 3.931, 8.388], [14.217, 10.123, 11.306], [11.684, 9.651, 4.036], [5.432, 14.229, 2.7], [13.274, 9.276, 0.767], [9.857, 4.087, 13.558], [14.151, 12.584, 13.567], [9.035, 1.62, 1.92], [10.434, 0.145, 5.002]], "Te": [[6.321, 9.836, 13.017], [11.137, 13.229, 11.05], [8.91, 3.874, 5.427], [11.565, 12.967, 1.857], [1.388, 4.437, 9.222], [13.106, 2.611, 11.833], [3.08, 9.355, 4.253], [7.669, 7.152, 9.287], [7.961, 9.314, 5.342], [8.932, 1.827, 8.307], [1.51, 1.836, 6.177], [2.585, 12.213, 6.741], [2.125, 4.045, 2.808], [6.987, 13.099, 6.583], [4.169, 7.331, 10.593], [1.755, 5.092, 13.197], [3.169, 11.372, 10.161], [12.782, 11.253, 7.538], [2.203, 9.057, 13.818], [9.328, 7.274, 0.677], [1.3, 8.226, 7.783], [2.265, 11.383, 2.568], [0.513, 0.985, 0.969], [12.885, 6.386, 12.704], [0.274, 7.425, 3.956], [4.91, 7.08, 6.33], [12.3, 1.107, 7.709], [6.837, 13.123, 10.426], [5.96, 8.342, 2.232], [3.827, 12.919, 13.755], [10.431, 10.243, 12.499], [12.875, 4.394, 6.171], [5.931, 4.19, 2.674], [4.209, 2.225, 14.252], [6.058, 5.735, 13.377], [12.393, 4.427, 1.878], [8.352, 11.94, 3.338], [11.299, 7.444, 7.012], [7.03, 2.655, 11.386]]}}, "structure_relaxed_by_dft": {"cubic_cell_side_angstrom": 14.452, "positions_angstrom": {"Ge": [[3.15, 1.328, 3.923], [12.97, 10.717, 13.433], [13.789, 1.859, 5.205], [14.287, 13.583, 7.258], [10.478, 2.915, 11.684], [10.211, 6.423, 12.976], [4.656, 11.0, 5.128], [6.965, 7.101, 4.318], [6.672, 10.606, 9.541], [4.813, 6.253, 1.236], [14.23, 2.875, 2.825], [9.551, 13.782, 7.294], [0.753, 10.001, 5.656], [1.93, 13.473, 4.311], [11.263, 10.277, 1.807], [8.941, 8.509, 7.879], [9.019, 0.808, 10.84], [9.153, 9.973, 0.441], [2.167, 6.239, 4.907], [12.415, 5.99, 4.242], [6.559, 11.658, 14.36], [6.514, 0.356, 4.577], [8.416, 5.264, 3.221], [13.255, 11.843, 10.097], [10.109, 7.075, 10.469], [3.493, 8.914, 8.626], [6.364, 1.905, 8.914], [2.215, 6.463, 1.204], [12.973, 0.58, 10.217], [5.293, 0.456, 12.266], [3.63, 3.368, 10.108], [4.099, 4.144, 12.499], [6.753, 3.291, 0.211], [5.315, 9.24, 6.877], [3.986, 10.498, 12.254], [5.064, 14.225, 8.405], [8.714, 1.498, 4.259], [13.068, 4.924, 10.608], [10.433, 7.632, 4.562], [12.644, 0.065, 14.368], [9.082, 13.642, 1.522], [1.201, 4.531, 6.611], [1.822, 7.35, 11.81], [13.944, 7.707, 10.609], [5.658, 11.726, 2.539]], "Se": [[8.214, 13.42, 13.769], [3.42, 1.029, 10.607], [9.07, 10.6, 8.983], [4.912, 1.768, 5.59], [0.465, 13.62, 10.13], [10.68, 4.665, 9.915], [13.963, 13.752, 4.702], [5.166, 3.936, 8.401], [14.359, 10.107, 11.496], [11.572, 9.789, 4.11], [5.36, 14.228, 2.535], [13.334, 9.403, 0.895], [9.916, 4.11, 13.678], [14.173, 12.758, 13.58], [9.037, 1.572, 1.872], [10.409, 0.099, 5.089]], "Te": [[6.549, 9.784, 12.29], [11.183, 13.254, 11.1], [8.8, 3.803, 5.461], [11.606, 12.994, 1.995], [1.345, 4.475, 9.321], [13.225, 2.518, 12.015], [2.816, 9.524, 3.789], [7.642, 6.815, 9.354], [7.912, 9.288, 5.566], [8.957, 1.846, 8.295], [1.706, 1.91, 6.372], [2.616, 12.207, 6.584], [2.178, 4.174, 2.893], [6.902, 13.121, 6.555], [4.136, 7.238, 10.525], [1.734, 5.081, 13.299], [3.139, 11.204, 9.862], [12.996, 11.25, 7.576], [2.493, 8.962, 13.841], [9.566, 7.33, 0.88], [1.283, 8.087, 7.514], [1.706, 11.663, 2.387], [0.447, 0.965, 1.213], [12.918, 6.48, 12.937], [0.006, 7.523, 3.853], [5.046, 6.742, 6.123], [12.379, 1.094, 7.699], [6.762, 13.211, 10.302], [6.028, 8.378, 2.175], [4.041, 12.722, 13.621], [10.547, 10.262, 12.57], [13.006, 4.51, 6.392], [5.865, 4.268, 2.715], [4.202, 2.233, 14.263], [6.049, 5.745, 13.336], [12.193, 4.339, 2.201], [8.23, 11.956, 3.288], [11.223, 7.578, 7.17], [7.094, 2.667, 11.395]]}}, "run_times": ["melt and quench on a learned NEP in LAMMPS, and an anneal on PET-MAD-S 1.6, 6 runs (100 atoms): 744 to 961 s each on 4 vCPUs (Intel Xeon).", "r²SCAN+rVV10 relaxation in VASP, 5 runs (100 atoms): 601 to 1,015 s each on 16 vCPUs (AMD EPYC).", "r²SCAN response to a field in VASP, 2 runs (100 atoms): 2,320 to 3,292 s each on 16 vCPUs (AMD EPYC, Intel Xeon).", "r²SCAN+rVV10 force constants in VASP, 2 runs (100 atoms): 436 to 627 s each on 16 vCPUs (AMD EPYC, Intel Xeon).", "r²SCAN+rVV10 elastic constants in VASP, 5 runs (100 atoms): 1,027 to 1,802 s each on 16 vCPUs (AMD EPYC).", "HSE06 levels in VASP, 3 runs (100 atoms): 155 to 233 s each on 16 vCPUs (AMD EPYC).", "r²SCAN optical spectrum in VASP, 3 runs (100 atoms): 559 to 793 s each on 16 vCPUs (AMD EPYC, Intel Xeon).", "r²SCAN response to a field in VASP, with no result: 152 s on 16 vCPUs (AMD EPYC)."]}